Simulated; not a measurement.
{"formula": "Ti2NiZn", "space_group": "P4mm", "property": "electric field gradients and quadrupole couplings", "method": {"name": "r²SCAN", "program": "our DFT code", "known_error": "In our tests on 74 crystals, 83 quadrupole couplings of various elements lay typically 10% from the measured ones, and within 25% four times in five, though small ones can be far off."}, "notes": ["The gradients are for atoms at rest. Vzz is the tensor's principal value of largest size. A coupling is the size of eQVzz/h, for the isotope's tabulated quadrupole moment Q (Stone, IAEA, INDC(NDS)-0833, 2021). A site's number counts its element's sites in the structure's order.", "The gradient at Ni is less sure than the known error says. In our repeats of gradients over 0.3 × 10²¹ V/m² that passed our other checks, our DFT code's and VASP's sizes differed by over a quarter at 17 of 48 sites of Ni and 12 of 44 of Ir, against 4% of all others."], "caution": "Some of these results are doubtful; see the notes after them.", "values": {"sites": {"Ti1": {"Vzz_1e21_V_per_m2": 1.72, "asymmetry": 0.0, "isotope": "49Ti", "quadrupole_coupling_size_MHz": 10.3, "highest_NQR_line_MHz": 2.2}, "Ti2": {"Vzz_1e21_V_per_m2": 2.49, "asymmetry": 0.0, "isotope": "49Ti", "quadrupole_coupling_size_MHz": 14.8, "highest_NQR_line_MHz": 3.18}, "Ni": {"Vzz_1e21_V_per_m2": -2.44, "asymmetry": 0.0, "isotope": "61Ni", "quadrupole_coupling_size_MHz": 9.57, "highest_NQR_line_MHz": 4.78}, "Zn": {"Vzz_1e21_V_per_m2": -1.66, "asymmetry": 0.0, "Vzz_axis": "along c (towards a neighbouring Ti)", "isotope": "67Zn", "quadrupole_coupling_size_MHz": 4.88, "highest_NQR_line_MHz": 1.46}}}, "structure": {"cell": {"a": 3.027, "c": 6.222}, "sites": [["Ti", "1a", 0, 0, 0], ["Ti", "1b", 0.5, 0.5, 0.2867], ["Ni", "1a", 0, 0, 0.5119], ["Zn", "1b", 0.5, 0.5, 0.7284]], "relaxed_in": "r²SCAN", "starting_structure": "a calculated one from the Alexandria database"}, "ground_state": {"method": "r²SCAN", "program": "our DFT code", "energy_above_hull_meV_per_atom": 46, "magnetic_order": "none"}, "notes_on_the_results": {"notes": ["At Ti1, Ti2 and Ni, a coarser mesh of k-points may change the gradient by up to a quarter, or by 0.04 × 10²¹ V/m² where it is small."]}, "run_times": {"this_property": ["Our DFT code, r²SCAN single point with electric field gradients (4 atoms, 17,496 k-points): 24 s on 16 vCPUs (AMD EPYC).", "Our DFT code, r²SCAN single point with electric field gradients (4 atoms, 6,498 k-points): 37 s on 4 vCPUs (AMD EPYC).", "Together these used 8.9 vCPU-minutes."]}}